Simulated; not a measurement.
{"formula": "Tl3CuNb2Se12", "space_group": "P2_1/c", "property": "relaxed structure and ground state", "method": {"name": "vdW-DF2", "program": "VASP 6.6.1", "in_general": "The crystal is relaxed with density functional theory in VASP, a plane-wave PAW code, using vdW-DF2, a nonlocal van der Waals functional, with spin. DFT starts from a learned potential's guess (PET-MAD or PET-OMat) where that lies near the starting structure, and from the starting structure too where the guess goes far. A few collinear magnetic orders are tried wherever a moment survives, and the relaxation keeps the starting symmetry unless such an order lowers it. All this is at 0 K, for perfectly ordered crystals, without zero-point energy, spin–orbit coupling or a Hubbard U. VASP gives the energies, forces and stresses, and our own optimiser moves the atoms and the cell, with the stress corrected for the finite cutoff.", "caveats": ["Spin–orbit coupling, which is left out, may narrow or close this gap. In our tests on 202 insulators with thallium, pooled over methods from PBE and r²SCAN to hybrids and G₀W₀, it took 0.15 eV off the gap in the median, and up to 1.0."]}, "values": {"volume_Å3_per_atom": 30.81, "density_g_per_cm3": 5.42, "formation_energy_eV_per_atom": -0.469, "band_gap_eV": 0.95, "least_direct_gap_eV": 0.96, "magnetic_order": "none"}, "structure": {"cell": {"a": 9.901, "b": 14.016, "c": 17.944, "beta": 117.01}, "sites": [["Tl", "4e", 0.1269, 0.0907, 0.226], ["Tl", "4e", 0.2346, 0.5866, 0.9976], ["Tl", "4e", 0.3422, 0.1093, 0.8482], ["Cu", "4e", 0.1156, 0.178, 0.4277], ["Nb", "4e", 0.2125, 0.7246, 0.227], ["Nb", "4e", 0.4104, 0.221, 0.5763], ["Se", "4e", 0.0046, 0.6414, 0.6402], ["Se", "4e", 0.0005, 0.1143, 0.0064], ["Se", "4e", 0.0564, 0.7073, 0.802], ["Se", "4e", 0.0816, 0.5694, 0.1689], ["Se", "4e", 0.129, 0.2294, 0.565], ["Se", "4e", 0.332, 0.7253, 0.6274], ["Se", "4e", 0.3445, 0.6642, 0.3968], ["Se", "4e", 0.3648, 0.6034, 0.8302], ["Se", "4e", 0.3706, 0.1613, 0.4373], ["Se", "4e", 0.3977, 0.0907, 0.0592], ["Se", "4e", 0.3835, 0.0671, 0.6596], ["Se", "4e", 0.4923, 0.6781, 0.2529]], "relaxed_in": "vdW-DF2", "starting_structure": "a measured one from the Crystallography Open Database", "before_relaxation": {"space_group": "P2_1/c", "cell": {"a": 9.575, "b": 13.172, "c": 16.83, "beta": 117.73}, "sites": [["Tl", "4e", 0.1076, 0.0904, 0.2336], ["Tl", "4e", 0.2391, 0.5797, 0.9969], ["Tl", "4e", 0.3253, 0.1179, 0.85], ["Cu", "4e", 0.1068, 0.1846, 0.4272], ["Nb", "4e", 0.2169, 0.7251, 0.2229], ["Nb", "4e", 0.4102, 0.222, 0.5837], ["Se", "4e", 0.0029, 0.6411, 0.6298], ["Se", "4e", 0.0041, 0.1147, 0.0177], ["Se", "4e", 0.0619, 0.7072, 0.8011], ["Se", "4e", 0.0881, 0.562, 0.1612], ["Se", "4e", 0.1307, 0.2258, 0.575], ["Se", "4e", 0.3333, 0.7203, 0.6204], ["Se", "4e", 0.3531, 0.6585, 0.3968], ["Se", "4e", 0.3597, 0.6012, 0.8231], ["Se", "4e", 0.3629, 0.1553, 0.4382], ["Se", "4e", 0.3916, 0.0844, 0.0617], ["Se", "4e", 0.3942, 0.0644, 0.6711], ["Se", "4e", 0.4973, 0.6792, 0.247]]}}, "measured": ["Measured at 175 K: a = 9.575 Å, b = 13.172 Å, c = 16.830 Å and β = 117.73° (McGuire et al., Chemistry of Materials, 2005; COD 4000525). The relaxed volume is 18.1% larger. In the measured cell, the relaxed fractional coordinates put every atom within 0.27 Å of its measured place. One Se atom's nearest neighbours in the measured crystal include Cu at 2.52 Å, and in the relaxed one those two lie 2.83 Å apart."], "notes_on_the_results": {"notes": ["Relaxed Tl₃CuNb₂Se₁₂: space group P2_1/c, 72 atoms in the primitive cell, 30.81 Å³ per atom, 5.42 g/cm³", "Neighbours: Tl1 has 8 Se at 3.28 to 3.84 Å [1 more Se at 4.28 Å]. Tl2 has 9 Se at 3.36 to 4.05 Å and 1 Cu at 3.92 Å [2 more Se at 4.30 Å]. Tl3 has 9 Se at 3.46 to 3.97 Å [2 more Se at 4.19 to 4.27 Å]. Cu has 4 Se (2 at 2.46, 1 at 2.51 and 1 at 2.83 Å) and 2 Nb at 2.99 and 3.24 Å [CuSe₄, with angles of 89 to 123°]. Nb1 has 7 Se at 2.50 to 3.00 Å and 1 Cu at 3.24 Å [distorted NbSe₇ pentagonal bipyramid]. Nb2 has 7 Se (6 at 2.49 to 2.77 and 1 at 3.11 Å) and 1 Cu at 2.99 Å [distorted NbSe₇ pentagonal bipyramid]. Se1 has 2 Se at 2.63 and 2.86 Å, 1 Nb at 2.70 Å, 1 Cu at 2.83 Å and 2 Tl at 3.56 and 3.57 Å. Se2 has 2 Se at 2.51 and 2.63 Å (94° apart) and 1 Tl at 3.57 Å. Se3 has 1 Nb at 2.65 Å, 3 Se (1 at 2.86, 1 at 3.14 and 1 at 3.21 Å) and 3 Tl (1 at 3.28, 1 at 3.56 and 1 at 3.88 Å). Se4 has 1 Cu at 2.46 Å, 1 Nb at 2.50 Å (Cu–Se–Nb 81°) and 4 Tl (1 at 3.38 and 3 at 3.87 to 4.00 Å). Se5 has 1 Se at 2.51 Å, 1 Cu at 2.51 Å, 1 Nb at 2.70 Å and 2 Tl at 3.81 and 3.84 Å. Se6, Se10 and Se11 have 1 Se at 2.47 to 2.52 Å, 1 Nb at 2.65 to 2.71 Å (Se–Se–Nb 62 to 65°) and 2 Tl at 3.36 to 3.65 Å. Se7 has 2 Se at 2.52 and 3.14 Å, 2 Nb at 2.77 and 2.84 Å and 1 Tl at 3.93 Å. Se8 has 1 Se at 2.47 Å, 2 Nb at 2.66 and 3.00 Å and 2 Tl at 3.53 and 3.78 Å. Se9 has 1 Cu at 2.46 Å, 1 Nb at 2.49 Å (Cu–Se–Nb 74°) and 3 Tl (1 at 3.55, 1 at 3.59 and 1 at 3.69 Å). Se12 has 1 Se at 2.48 Å, 2 Nb at 2.67 and 3.11 Å and 1 Tl at 3.82 Å. The shortest Tl–Cu distance is 3.87 Å and Nb–Nb 3.87 Å.", "DFT ends in this structure both from the starting structure and from a learned potential's guess.", "Formation energy: −0.469 eV per atom, from hcp Tl (space group P6_3/mmc), fcc Cu (space group Fm-3m), bcc Nb (space group Im-3m) and trigonal Se (space group P3_121).", "Magnetism: no moments survive from a start with parallel spins.", "Band gap (vdW-DF2): 0.95 eV, indirect, from a point near k = (0, 0.33, 0) to Γ. At their nearest, the two edges' k-points lie 0.15 Å⁻¹ apart. The least direct gap is 0.96 eV, at Γ. Spin–orbit coupling, which is left out, may narrow or close this gap. In our tests on 202 insulators with thallium, pooled over methods from PBE and r²SCAN to hybrids and G₀W₀, it took 0.15 eV off the gap in the median, and up to 1.0. Here k is in the reciprocal axes of the conventional cell."]}, "run_times": {"this_calculation": ["The learned potential PET-MAD, first guess at the structure, which DFT may not use (72 atoms): 20 s on 4 vCPUs (Intel Xeon).", "VASP, vdW-DF2 single point, 4 runs (72 atoms): from 22 min (4 k-points, spin-polarised, light settings) to 92 min (16 k-points) on 32 vCPUs, summing to 3.8 h.", "The learned potential PET-OMat, finite-difference Hessian to precondition DFT's relaxation, 4 runs (72 atoms): 26 to 32 s each on 4 vCPUs, summing to 1.9 min.", "VASP, vdW-DF2 relaxation, 4 runs (72 atoms): from 91 min (4 k-points, 3 steps) to 7.0 h (4 k-points, 14 steps) on 32 vCPUs, summing to 18 h.", "VASP, vdW-DF2 single point with band energies (72 atoms, 12 k-points, bands at 88 k-points): 7.9 h on 32 vCPUs (Intel Xeon).", "Together these used 945 vCPU-hours."]}}